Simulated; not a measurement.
{"formula": "Sr2NiPt4Ge3", "space_group": "P-4m2", "property": "plasma frequency and Fermi velocity", "method": {"name": "r²SCAN", "program": "The DFT code and BoltzTraP2 26.3.1", "known_error": "In our tests on 28 metals, its plasma frequencies missed the measured ones by 13% in the median and were mostly too high, most of all in the magnets Fe and FeSn, at 1.7 and 2.6 times the measured."}, "notes": ["BoltzTraP2 interpolated the bands from 1750 irreducible k-points. The sums over the Fermi surface are at 300 K, without spin–orbit coupling, averaged over magnetic domains. The plasma frequency is Drude's, unscreened. All electrons are taken to have one mean free path λ, which isn't calculated. Correlations that make electrons heavier are left out.", "These are the figures of the magnetic order that is given, and can change much with that order.", "The remaining notes are on the crystal's structure and ground state.", "r²SCAN can give a metal moments that are too large, or that the real one lacks, and can choose the wrong order."], "caution": "The crystal's structure or ground state is in some doubt; see the notes after the results.", "structure": {"cell": {"a": 4.347, "c": 10.149}, "sites": [["Sr", "2g", 0, 0.5, 0.2429], ["Ni", "1a", 0, 0, 0], ["Pt", "1c", 0.5, 0.5, 0.5], ["Pt", "1d", 0, 0, 0.5], ["Pt", "2g", 0, 0.5, 0.8744], ["Ge", "1b", 0.5, 0.5, 0], ["Ge", "2g", 0, 0.5, 0.6295]], "relaxed_in": "r²SCAN", "starting_structure": "a calculated one from the Alexandria database"}, "values": {"plasma_frequency_eV": 3.4, "rms_fermi_velocity_1e5_m_per_s": 4.08, "resistivity_times_mean_free_path_1e-16_ohm_m2": 18.6, "lowest_plasma_frequency_eV": 1.83, "highest_plasma_frequency_eV": 3.96, "resistivity_times_mean_free_path_along_best_axis_1e-16_ohm_m2": 14.0, "resistivity_times_mean_free_path_along_worst_axis_1e-16_ohm_m2": 53.3}, "ground_state": {"method": "r²SCAN", "program": "dft", "energy_above_hull_meV_per_atom": 48, "magnetic_order": "antiferromagnetic"}, "notes_on_the_results": {"notes": ["The plasma frequency is 3.96 eV in the ab plane and 1.83 along c, with a root mean square of 3.40. On their own k-mesh, these sums have 0.51 states per eV and atom at the Fermi level.", "The resistivity times λ is 14.0 × 10⁻¹⁶ Ω m² in the ab plane and 53.3 along c, with a harmonic mean of 18.6.", "The remaining notes are on the crystal's structure and ground state.", "In its magnetic order, a distortion shifts atoms by up to 0.03 Å, which is averaged out in the structure that is given."]}, "run_times": {"this_property": ["r²SCAN single point with band energies, 14 runs (20 atoms, 256 k-points, spin-polarised): from 1.8 min (bands at 45 k-points) to 5.7 min (bands at 320 k-points) on 16 vCPUs (AMD EPYC), summing to 59 min.", "BoltzTraP2, band interpolation and Boltzmann transport, 5 runs (20 atoms, 22 bands): from 4 s (45 irreducible k-points) to 28 s (1,750 irreducible k-points) on 4 vCPUs (AMD EPYC), summing to 52 s.", "Together these used 16 vCPU-hours."]}}